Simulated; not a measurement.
{"material": "bilayer Bi₂Se₃", "family": "van der Waals bilayers", "design": {"layer": "Bi2Se3"}, "joint": "bilayer Bi₂Se₃", "method": "Two layers in vacuum, at 0 K, with their atoms and lattice relaxed in r²SCAN+rVV10 (PAW, 500 eV, and 700 eV for the lattice). They are also pressed up to 1.2 Å closer and relaxed again, and the lower minimum is kept. Stiffnesses are those between the layers' centres of mass, with each plane of atoms free to move as a whole, and that for shear is the mean of two directions. The parted layers keep the joint's lattice. Where a crystal has two unlike gaps that alternate, only one is calculated. Band gaps are found on a k-mesh, where any spin–orbit shift is r²SCAN's, and any shift to HSE06 is interpolated from a mesh that may be coarser. Energies and forces have no spin–orbit coupling or dipole correction. No other stacking, magnetic order or charge-density wave is sought.", "check_against_measurements": {"summary": "Against the shear modes of few-layer graphene, hBN and 18 stacks of chalcogenides, measured by Raman scattering or pump and probe, the mean shear stiffness was 38% off in a change between two of them, and it met the check's bar only without Bi₂Te₃ (Zhao et al., 2014), which had been set aside beforehand. It was too low in every case, and by 26 to 62% in the tellurides, among them MnBi₂Te₄ (Bartram et al., 2022), the only magnet or ternary, and one crystal's softer direction was threefold off (Froehlicher et al., 2017). Against breathing modes the normal stiffness was too low in 17 of 20 crystals, and most of its error is from Bi₂Te₃ and MnBi₂Te₄, whose measurements others contradict. The gap was 0.15 Å wider on average than 26 bulk crystals' (Crystallography Open Database), or 0.08 Å without the four whose outermost atoms are pnictogens. The work of separation missed its bar, and at 0.19 J/m² off in a change did no better than predicting none.", "properties": {"shear stiffness": {"bar": "met", "least_change_taken_as_resolved": "40%"}, "normal stiffness": {"bar": "missed, with an error in a change of 76% on all 20 crystals, against a bar of 28%, and 104% for predicting no change", "least_change_taken_as_resolved": "80%"}, "gap between the layers": {"bar": "missed, with an error in a change of 0.33 Å, against a bar of 0.15, and 0.64 for predicting no change", "least_change_taken_as_resolved": "0.35 Å"}}, "failed": {"work of separation": "an error in a change of 0.19 J/m², against a bar of 0.10 and 0.19 for predicting no change"}}, "start": "The layers began as they lie in a measured crystal (the Crystallography Open Database's entry 9011965; Nakajima, Journal of Physics and Chemistry of Solids, 1963). Their gap began at 2.58 Å. Once relaxed, they were pressed 1.2 Å closer and relaxed again, which led to the same energy, within 0.002 J/m².", "spins": "The calculation has no spin polarisation.", "k_mesh": [15, 15], "values": {"normal_stiffness_GPa_per_nm": 39.1, "breathing_mode_per_cm": 17.3, "breathing_mode_share_of_rigid_motion": 0.99, "shear_stiffness_GPa_per_nm": 17.7, "shear_modes_per_cm": [11.6, 11.6], "gap_between_outermost_nuclei_angstrom": 2.809, "nearest_atoms": "Se–Se", "nearest_distance_angstrom": 3.69, "work_of_separation_J_per_m2": 0.29, "rigid_pull_angstrom_and_J_per_m2": [[-0.36, 0.0379], [-0.18, 0.0082], [0.0, 0.0], [0.18, 0.0061], [0.36, 0.021], [0.54, 0.0408], [0.72, 0.0628], [0.9, 0.0852], [1.08, 0.1068]], "one_layer_as_it_lies_in_the_joint": {"method": "HSE06 plus r²SCAN's spin–orbit shift", "band_gap_eV": 0.85}, "bilayer": {"method": "HSE06 plus r²SCAN's spin–orbit shift", "band_gap_eV": 0.47}}, "structure_before_relaxing": {"lattice_angstrom": [[4.143, 0.0, 0.0], [-2.0715, 3.5879, 0.0], [0.0, 0.0, 32.4]], "symbols": ["Bi", "Se", "Se", "Bi", "Se", "Bi", "Se", "Se", "Bi", "Se"], "positions_angstrom": [[0.0, 0.0, 13.359], [2.071, 1.196, 11.427], [0.0, 2.392, 14.91], [0.0, 2.392, 9.495], [0.0, 0.0, 7.944], [2.071, 1.196, 22.905], [0.0, 2.392, 20.973], [0.0, 0.0, 24.456], [0.0, 0.0, 19.041], [2.071, 1.196, 17.49]], "layer": [0, 0, 0, 0, 0, 1, 1, 1, 1, 1]}, "structure": {"lattice_angstrom": [[4.1361, 0.0, 0.0], [-2.0681, 3.582, 0.0], [0.0, 0.0, 32.4]], "symbols": ["Bi", "Se", "Se", "Bi", "Se", "Bi", "Se", "Se", "Bi", "Se"], "positions_angstrom": [[0.0, 0.0, 13.237], [2.068, 1.194, 11.3], [0.0, 2.388, 14.795], [0.0, 2.388, 9.359], [0.0, 0.0, 7.807], [2.068, 1.194, 23.041], [0.0, 2.388, 21.1], [0.0, 0.0, 24.593], [0.0, 0.0, 19.163], [2.068, 1.194, 17.605]], "layer": [0, 0, 0, 0, 0, 1, 1, 1, 1, 1]}, "run_times": ["r²SCAN+rVV10 relaxation of the lattice in the DFT code, 2 runs (10 atoms): 46 to 66 s each on 16 vCPUs (AMD EPYC).", "r²SCAN+rVV10 relaxation (10 atoms): 7 s on 16 vCPUs (AMD EPYC).", "r²SCAN+rVV10 relaxation, 2 runs (5 atoms): 67 s each on 4 vCPUs (Intel Xeon).", "r²SCAN+rVV10 single points, 6 runs (10 atoms): 111 to 360 s each on 16 vCPUs (AMD EPYC, Intel Xeon).", "r²SCAN+rVV10 band edges, 4 runs (5 to 10 atoms): 9 to 16 s each on 16 vCPUs (AMD EPYC, Intel Xeon).", "r²SCAN spin–orbit band edges, 2 runs (5 to 10 atoms): 34 to 137 s each on 16 vCPUs (AMD EPYC, Intel Xeon).", "HSE06 band edges, 2 runs (5 to 10 atoms): 22 to 124 s each on 16 vCPUs (AMD EPYC, Intel Xeon)."]}